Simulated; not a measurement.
{"series": "adsorption of a growth species, as the face changes (reaction: InCH₃(g) → InCH₃*; crystal: InAs; cover: none)", "what_changes": "the face", "about": "These values are gathered from the members' own records, and the series may have further members that aren't given here. A pair of members is compared in the methods that have both. The methods disagree on it if two put it in opposite orders, each by more than any stated margin, and it's otherwise too close to tell if one is within that margin. Signs are counted likewise. A percentage is null where the mean size is within the margin. Agreement between methods doesn't show that they're right.", "quantities": [{"quantity": "the adsorption energy, in eV", "methods_and_checks": ["Plane-wave PAW DFT on slabs in the DFT code, with no zero-point terms. A learned potential proposed the structures, r²SCAN+rVV10 converged them, and any other method is a single point on those. This sort of step hasn't been checked against measurements. Where 17 of our saddles' energies from the gas were set against experiments, mostly for small molecules on silicon and metals, r²SCAN+rVV10 was off by 0.38 eV on average (70% of their mean size), and too low in 16. On the same structures the error was 0.30 eV (55%) in rev-vdW-DF2, 0.28 eV (51%) in RPBE. RPBE has no dispersion term, so can put a state that dispersion binds, as it does a large adsorbed molecule, far too high. The methods' agreement is therefore also counted without it."], "members": [{"member": "(001)-β2(2×4)", "note": "Its own record lists a doubt. It opens a bond of the surface's as it binds.", "r²SCAN+rVV10": -2.49, "HSE06-D3(BJ)": -2.63, "rev-vdW-DF2": -1.91, "RPBE": -1.2}, {"member": "(110)", "r²SCAN+rVV10": -1.81, "HSE06-D3(BJ)": -1.85, "rev-vdW-DF2": -1.52, "RPBE": -1.0, "ωB97M-V": -1.56}, {"member": "(111)B-2×2", "note": "Its own record lists a doubt.", "r²SCAN+rVV10": -1.7, "HSE06-D3(BJ)": -1.81, "rev-vdW-DF2": -1.34, "RPBE": -0.8}], "agreement": {"margin": 0.03, "all methods but RPBE": {"on_each_member's_sign": {"agree": 3, "disagree": 0}, "on_each_pair's_order": {"agree": 3, "disagree": 0}}, "all methods": {"on_each_member's_sign": {"agree": 3, "disagree": 0}, "on_each_pair's_order": {"agree": 3, "disagree": 0}}, "HSE06-D3(BJ) against r²SCAN+rVV10": {"on_each_member's_sign": {"agree": 3, "disagree": 0}, "on_each_pair's_order": {"agree": 3, "disagree": 0}, "mean_difference": -0.0967, "mean_absolute_difference_as_percent_of_the_mean_size": 4.8, "mean_absolute_difference_in_changes_between_members_as_percent_of_their_mean_size": 12.7}, "rev-vdW-DF2 against r²SCAN+rVV10": {"on_each_member's_sign": {"agree": 3, "disagree": 0}, "on_each_pair's_order": {"agree": 3, "disagree": 0}, "mean_difference": 0.41, "mean_absolute_difference_as_percent_of_the_mean_size": 20.5, "mean_absolute_difference_in_changes_between_members_as_percent_of_their_mean_size": 36.7}, "RPBE against r²SCAN+rVV10": {"on_each_member's_sign": {"agree": 3, "disagree": 0}, "on_each_pair's_order": {"agree": 3, "disagree": 0}, "mean_difference": 1.0, "mean_absolute_difference_as_percent_of_the_mean_size": 50.0, "mean_absolute_difference_in_changes_between_members_as_percent_of_their_mean_size": 60.8}}}]}